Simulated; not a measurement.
{"formula": "CsSO3F", "space_group": "P2_1/c", "property": "dielectric response", "method": {"name": "r²SCAN perturbation theory, at 0 K", "program": "dft", "known_error": "In our tests against measurements, in r²SCAN, electronic permittivities of main-group and closed-shell compounds were typically 4% too high (65 crystals), and static ones under 20 were 4% off (85, mostly measured at room temperature)."}, "notes": ["The indices and the reflectance, at normal incidence, hold well below the gap and above the vibrations, and the polarisability is by Clausius and Mossotti's relation. A single permittivity is a mean over directions, and the single index and the reflectance follow from the mean electronic permittivity. The principal indices are listed lowest first, and the birefringence is their spread.", "Tensors have x along a and y in the plane of a and b, and a Born tensor is that of the atom at its site's listed position, with a row for each direction of the field. An element's sites are numbered in the structure's order.", "The listed frequencies are harmonic, at Γ and transverse, with each degenerate set given once. Stability away from Γ wasn't calculated.", "The remaining notes are on the crystal's structure and ground state.", "The gap in r²SCAN is typically 20 to 30% too narrow, by our tests."], "caution": "Some of these results are doubtful; see the notes after them.", "values": {"static_permittivity": 4.99, "electronic_permittivity": 2.18, "ionic_permittivity": 2.81, "refractive_index": 1.48, "principal_refractive_indices": [1.461, 1.479, 1.486], "birefringence": 0.025, "reflectance_below_the_gap": 0.037, "electronic_polarisability_Å3_per_formula_unit": 7.55, "static_permittivity_tensor": [[5.13, 0, -0.05], [0, 5.16, 0], [-0.05, 0, 4.68]], "electronic_permittivity_tensor": [[2.2, 0, -0.03], [0, 2.19, 0], [-0.03, 0, 2.15]], "born_charges_e": [{"site": "Cs", "mean": 1.37, "tensor": [[1.38, -0.03, -0.03], [-0.02, 1.38, -0.01], [-0.01, -0.03, 1.34]]}, {"site": "S", "mean": 3.2, "tensor": [[3.32, -0.08, -0.08], [-0.12, 3.25, -0.14], [-0.12, -0.09, 3.04]]}, {"site": "O1", "mean": -1.18, "tensor": [[-1.07, 0.35, -0.24], [0.3, -1.34, 0.4], [-0.22, 0.46, -1.13]]}, {"site": "O2", "mean": -1.22, "tensor": [[-1.28, 0.24, 0.45], [0.24, -1.19, -0.42], [0.37, -0.32, -1.18]]}, {"site": "O3", "mean": -1.22, "tensor": [[-1.52, 0.32, 0.33], [0.4, -1.11, -0.18], [0.39, -0.18, -1.03]]}, {"site": "F", "mean": -0.95, "tensor": [[-0.82, -0.35, -0.42], [-0.34, -0.99, -0.49], [-0.4, -0.49, -1.05]]}], "infrared_active_frequencies_cm-1": [44, 49, 49, 59, 61, 66, 72, 76, 78, 87, 89, 90, 96, 110, 116, 388, 393, 401, 405, 541, 541, 563, 568, 574, 575, 687, 695, 1072, 1073, 1280, 1288, 1292, 1303], "permittivity_that_each_adds": [0.04, 0.01, 0.01, 0.04, 0.29, 0.16, 0.0, 0.5, 0.19, 0.58, 0.33, 0.13, 0.0, 0.04, 0.16, 0.0, 0.0, 0.0, 0.0, 0.0, 0.0, 0.02, 0.01, 0.01, 0.02, 0.05, 0.09, 0.0, 0.01, 0.06, 0.01, 0.03, 0.02], "other_optical_frequencies_cm-1": [26, 33, 38, 43, 49, 51, 57, 58, 64, 68, 76, 84, 86, 88, 92, 93, 107, 111, 387, 389, 397, 402, 543, 544, 561, 567, 575, 575, 699, 709, 1072, 1074, 1275, 1278, 1290, 1304], "highest_polar_longitudinal_frequency_cm-1": 1334}, "measured": ["Measured on CsSO3F (phase not stated): refractive index 1.4645 (at 589 nm, along c).", "Measured on CsSO3F (phase not stated): refractive index 1.4755 (at 589 nm, in the basal plane)."], "structure": {"cell": {"a": 7.935, "b": 7.89, "c": 8.14, "beta": 118.2}, "sites": [["Cs", "4e", 0.2358, 0.1096, 0.2419], ["S", "4e", 0.2383, 0.5915, 0.2326], ["O", "4e", 0.0967, 0.7127, 0.1144], ["O", "4e", 0.1855, 0.0094, 0.8492], ["O", "4e", 0.336, 0.4997, 0.149], ["F", "4e", 0.4064, 0.7123, 0.3817]], "relaxed_in": "r²SCAN", "starting_structure": "a calculated one from the Materials Project"}, "ground_state": {"method": "r²SCAN", "program": "dft", "energy_above_hull_meV_per_atom": 0, "magnetic_order": "none"}, "notes_on_the_results": {"notes": ["Of the 2.81 that the ions add to the mean permittivity, 0.58 comes from the vibration at 87 cm⁻¹ (kinetic energy 39% O, 35% Cs and 16% S), 0.50 from that at 76 cm⁻¹ (44% O, 27% Cs and 19% F) and 0.33 from that at 89 cm⁻¹ (41% O, 28% F, 20% Cs and 11% S). The lowest vibration that adds 0.1 or more is at 61 cm⁻¹ (45% O, 35% F and 15% Cs), and adds 0.29. The polar vibrations' mean frequency, weighted by what each adds and taken over inverse squares, is 83 cm⁻¹. That leaves out those under 59 cm⁻¹, which together add only 0.06.", "The lowest optical vibration's kinetic energy is 36% O, 30% F, 22% Cs and 12% S, and the highest one's 54% O and 45% S.", "The lowest vibration at Γ, at 26 cm⁻¹, is too near zero to tell whether the crystal would distort.", "The structure's symmetry forbids piezoelectricity.", "The remaining notes are on the crystal's structure and ground state.", "The crystal's relaxation moved far from the starting structure."]}, "run_times": {"this_property": ["r²SCAN DFPT Γ-point phonons, permittivity and Born charges with their ground state (24 atoms, 3×3×3 k-mesh, further k-points of its own for the field's response): 68 s on 16 vCPUs (AMD EPYC)."]}}